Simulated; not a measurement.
{"material": "amorphous Zr₀.₆Be₀.₄O₁.₆ on 4H-SiC", "family": "amorphous insulators on GaN and silicon carbide", "design": {"channel": "4H-SiC", "host": "Zr", "guest": "Be", "share": 0.4, "nitrogen": 0}, "what": "one periodic stack of amorphous Zr₀.₆Be₀.₄O₁.₆ and 4H-SiC(0001), with two interfaces", "formula": "Be16Zr24C120H24O76Si120", "method": "Quenched from the melt with the learned potential PET-MAD, and partly relaxed in r²SCAN with the channel's inner planes held. The barriers use this stack's line-up, HSE06 edges for the channel, and dielectric-dependent PBE0 edges for the vibrating glass. The channel is two mirrored halves, whose backs are capped with hydrogen and face each other across a gap.", "check_against_measurements": {"summary": "Barriers for holes were compared with 18 photoemission values from three groups, mostly of simple oxides on GaN. A change of insulator within one group's values was 0.63 eV off, against 1.03 eV for predicting no change, but among the metal oxides alone it was hardly better than predicting no change. Barriers for electrons failed the same check (1.6 eV off, no better than no change), and oxynitrides, the interface's own dipole and the other properties are unchecked.", "properties": {"barrier for holes": {"bar": "missed, with an error in a change of 0.63 eV, where 0.5 was allowed and predicting no change gives 1.03", "least_change_taken_as_resolved": "0.65 eV"}}, "failed": {"barrier for electrons": "an error in a change of 1.63 eV, against a bar of 0.50 and 1.60 for predicting no change"}}, "known_limit": "Against 12 measured cases on GaN and SiC, ten of this method's conduction edges were within about 0.8 eV, as often high as low. MgO's was about 3 eV too low, and that of an oxide of Al and Ti 1.5 eV too high. So a change in the barrier for electrons between insulators was no better than predicting none.", "caveats": ["By our own rule, a cell is partly crystallised if its cations' strongest Bragg peak is over half a perfect crystal's. Glassy ones have 0.15 to 0.4 of it, and some lie between.", "The hybrid's gaps of these glasses can miss those of real films by about 2 eV either way. Silica's is 9.9 eV against a measured 8.9 (Afanas'ev and Stesmans, 2000), and MgO's barriers on GaN are 2.3 eV for holes and 0.1 for electrons, against a measured 1.2 and 2.8 (Supardan and colleagues, 2019)."], "quench_ps": 14.1, "partly_crystallised": false, "strongest_bragg_peak_of_the_cations": 0.212, "barriers_ev": {"electrons": 0.555, "holes": 2.334}, "r2scan_gap_at_one_k_point_ev": 2.849, "largest_force_left_ev_angstrom": 0.091, "structure_from_learned_potential": {"lattice_angstrom": [[9.228, 5.328, 0.0], [-9.228, 5.328, 0.0], [0.0, 0.0, 44.141]], "sites_fractional": [["Si", 0.9969, 0.5002, 0.6196], ["Si", 0.1696, 0.8416, 0.622], ["Si", 0.9989, 0.0013, 0.6211], ["Si", 0.1657, 0.3387, 0.6219], ["Si", 0.3335, 0.6706, 0.6203], ["Si", 0.3393, 0.1731, 0.6214], ["Si", 0.4987, 0.5034, 0.6205], ["Si", 0.6658, 0.833, 0.6214], ["Si", 0.5051, 0.0034, 0.6207], ["Si", 0.668, 0.336, 0.6194], ["Si", 0.8345, 0.6698, 0.6208], ["Si", 0.8364, 0.1717, 0.6212], ["C", 0.1657, 0.6708, 0.6077], ["C", 0.3373, 0.005, 0.6071], ["C", 0.1686, 0.1702, 0.6085], ["C", 0.3321, 0.5023, 0.6065], ["C", 0.5017, 0.8354, 0.6065], ["C", 0.5016, 0.3379, 0.6065], ["C", 0.6675, 0.6686, 0.6067], ["C", 0.8322, 0.0017, 0.6074], ["C", 0.6697, 0.1702, 0.6062], ["C", 0.8328, 0.5034, 0.606], ["C", 0.0012, 0.836, 0.6068], ["C", 0.0007, 0.3356, 0.606], ["Si", 0.1665, 0.6676, 0.5642], ["Si", 0.3339, 0.0008, 0.5641], ["Si", 0.167, 0.1674, 0.5646], ["Si", 0.3328, 0.5001, 0.5639], ["Si", 0.5005, 0.8337, 0.5638], ["Si", 0.5, 0.3339, 0.5637], ["Si", 0.6668, 0.667, 0.5639], ["Si", 0.8328, 0.0001, 0.5642], ["Si", 0.6673, 0.1671, 0.5637], ["Si", 0.8331, 0.5006, 0.5635], ["Si", 0.0002, 0.8337, 0.564], ["Si", 0.0001, 0.3335, 0.5637], ["C", 0.1667, 0.5, 0.5497], ["C", 0.3333, 0.8333, 0.5497], ["C", 0.1667, 1.0, 0.5497], ["C", 0.3333, 0.3333, 0.5497], ["C", 0.5, 0.6667, 0.5497], ["C", 0.5, 0.1667, 0.5497], ["C", 0.6667, 0.5, 0.5497], ["C", 0.8333, 0.8333, 0.5497], ["C", 0.6667, 1.0, 0.5497], ["C", 0.8333, 0.3333, 0.5497], ["C", 0.0, 0.6667, 0.5497], ["C", 0.0, 0.1667, 0.5497], ["Si", 0.1667, 0.5, 0.5068], ["Si", 0.3333, 0.8333, 0.5068], ["Si", 0.1667, 1.0, 0.5068], ["Si", 0.3333, 0.3333, 0.5068], ["Si", 0.5, 0.6667, 0.5068], ["Si", 0.5, 0.1667, 0.5068], ["Si", 0.6667, 0.5, 0.5068], ["Si", 0.8333, 0.8333, 0.5068], ["Si", 0.6667, 1.0, 0.5068], ["Si", 0.8333, 0.3333, 0.5068], ["Si", 0.0, 0.6667, 0.5068], ["Si", 0.0, 0.1667, 0.5068], ["C", 0.1667, 0.6667, 0.4925], ["C", 0.3333, 0.0, 0.4925], ["C", 0.1667, 0.1667, 0.4925], ["C", 0.3333, 0.5, 0.4925], ["C", 0.5, 0.8333, 0.4925], ["C", 0.5, 0.3333, 0.4925], ["C", 0.6667, 0.6667, 0.4925], ["C", 0.8333, 0.0, 0.4925], ["C", 0.6667, 0.1667, 0.4925], ["C", 0.8333, 0.5, 0.4925], ["C", 0.0, 0.8333, 0.4925], ["C", 0.0, 0.3333, 0.4925], ["Si", 0.1667, 0.6667, 0.4497], ["Si", 0.3333, 0.0, 0.4497], ["Si", 0.1667, 0.1667, 0.4497], ["Si", 0.3333, 0.5, 0.4497], ["Si", 0.5, 0.8333, 0.4497], ["Si", 0.5, 0.3333, 0.4497], ["Si", 0.6667, 0.6667, 0.4497], ["Si", 0.8333, 0.0, 0.4497], ["Si", 0.6667, 0.1667, 0.4497], ["Si", 0.8333, 0.5, 0.4497], ["Si", 0.0, 0.8333, 0.4497], ["Si", 0.0, 0.3333, 0.4497], ["C", 1.0, 0.5, 0.4356], ["C", 0.1667, 0.8333, 0.4356], ["C", 0.0, 0.0, 0.4356], ["C", 0.1667, 0.3333, 0.4356], ["C", 0.3333, 0.6667, 0.4356], ["C", 0.3333, 0.1667, 0.4356], ["C", 0.5, 0.5, 0.4356], ["C", 0.6667, 0.8333, 0.4356], ["C", 0.5, 1.0, 0.4356], ["C", 0.6667, 0.3333, 0.4356], ["C", 0.8333, 0.6667, 0.4356], ["C", 0.8333, 0.1667, 0.4356], ["Si", 1.0, 0.5, 0.3927], ["Si", 0.1667, 0.8333, 0.3927], ["Si", 0.0, 0.0, 0.3927], ["Si", 0.1667, 0.3333, 0.3927], ["Si", 0.3333, 0.6667, 0.3927], ["Si", 0.3333, 0.1667, 0.3927], ["Si", 0.5, 0.5, 0.3927], ["Si", 0.6667, 0.8333, 0.3927], ["Si", 0.5, 1.0, 0.3927], ["Si", 0.6667, 0.3333, 0.3927], ["Si", 0.8333, 0.6667, 0.3927], ["Si", 0.8333, 0.1667, 0.3927], ["C", 0.1667, 0.6667, 0.3784], ["C", 0.3333, 0.0, 0.3784], ["C", 0.1667, 0.1667, 0.3784], ["C", 0.3333, 0.5, 0.3784], ["C", 0.5, 0.8333, 0.3784], ["C", 0.5, 0.3333, 0.3784], ["C", 0.6667, 0.6667, 0.3784], ["C", 0.8333, 0.0, 0.3784], ["C", 0.6667, 0.1667, 0.3784], ["C", 0.8333, 0.5, 0.3784], ["C", 0.0, 0.8333, 0.3784], ["C", 0.0, 0.3333, 0.3784], ["H", 0.1667, 0.6667, 0.3541], ["H", 0.3333, 0.0, 0.3541], ["H", 0.1667, 0.1667, 0.3541], ["H", 0.3333, 0.5, 0.3541], ["H", 0.5, 0.8333, 0.3541], ["H", 0.5, 0.3333, 0.3541], ["H", 0.6667, 0.6667, 0.3541], ["H", 0.8333, 0.0, 0.3541], ["H", 0.6667, 0.1667, 0.3541], ["H", 0.8333, 0.5, 0.3541], ["H", 0.0, 0.8333, 0.3541], ["H", 0.0, 0.3333, 0.3541], ["Si", 0.0021, 0.5052, 0.0018], ["Si", 0.1622, 0.834, 0.9986], ["Si", 0.9988, 0.0057, 0.9998], ["Si", 0.1662, 0.3371, 0.9992], ["Si", 0.3336, 0.6683, 1.0], ["Si", 0.3307, 0.1677, 0.9993], ["Si", 0.4989, 0.504, 0.0025], ["Si", 0.6676, 0.8408, 0.999], ["Si", 0.4969, 0.9989, 0.0013], ["Si", 0.6664, 0.3375, 0.0006], ["Si", 0.8301, 0.6696, 0.9981], ["Si", 0.8327, 0.1733, 0.0001], ["C", 0.1685, 0.6719, 0.0144], ["C", 0.3297, 0.0008, 0.0137], ["C", 0.167, 0.1706, 0.0137], ["C", 0.3306, 0.5009, 0.0149], ["C", 0.4999, 0.8347, 0.0143], ["C", 0.4981, 0.3342, 0.0143], ["C", 0.6675, 0.6728, 0.0141], ["C", 0.8328, 0.0056, 0.014], ["C", 0.6648, 0.1693, 0.0144], ["C", 0.8326, 0.5044, 0.0138], ["C", 0.9965, 0.8356, 0.013], ["C", 0.0004, 0.3362, 0.0144], ["Si", 0.1674, 0.6681, 0.057], ["Si", 0.3322, 0.9999, 0.0567], ["Si", 0.167, 0.1675, 0.0568], ["Si", 0.3323, 0.4998, 0.0573], ["Si", 0.5001, 0.8333, 0.057], ["Si", 0.4994, 0.3328, 0.0571], ["Si", 0.6675, 0.6685, 0.0569], ["Si", 0.8331, 0.0008, 0.0568], ["Si", 0.6666, 0.1671, 0.0571], ["Si", 0.833, 0.5011, 0.0569], ["Si", 0.9991, 0.8334, 0.0564], ["Si", 0.0003, 0.3335, 0.0571], ["C", 0.1667, 0.5, 0.0712], ["C", 0.3333, 0.8333, 0.0712], ["C", 0.1667, 1.0, 0.0712], ["C", 0.3333, 0.3333, 0.0712], ["C", 0.5, 0.6667, 0.0712], ["C", 0.5, 0.1667, 0.0712], ["C", 0.6667, 0.5, 0.0712], ["C", 0.8333, 0.8333, 0.0712], ["C", 0.6667, 1.0, 0.0712], ["C", 0.8333, 0.3333, 0.0712], ["C", 0.0, 0.6667, 0.0712], ["C", 0.0, 0.1667, 0.0712], ["Si", 0.1667, 0.5, 0.1141], ["Si", 0.3333, 0.8333, 0.1141], ["Si", 0.1667, 1.0, 0.1141], ["Si", 0.3333, 0.3333, 0.1141], ["Si", 0.5, 0.6667, 0.1141], ["Si", 0.5, 0.1667, 0.1141], ["Si", 0.6667, 0.5, 0.1141], ["Si", 0.8333, 0.8333, 0.1141], ["Si", 0.6667, 1.0, 0.1141], ["Si", 0.8333, 0.3333, 0.1141], ["Si", 0.0, 0.6667, 0.1141], ["Si", 0.0, 0.1667, 0.1141], ["C", 0.1667, 0.6667, 0.1284], ["C", 0.3333, 0.0, 0.1284], ["C", 0.1667, 0.1667, 0.1284], ["C", 0.3333, 0.5, 0.1284], ["C", 0.5, 0.8333, 0.1284], ["C", 0.5, 0.3333, 0.1284], ["C", 0.6667, 0.6667, 0.1284], ["C", 0.8333, 0.0, 0.1284], ["C", 0.6667, 0.1667, 0.1284], ["C", 0.8333, 0.5, 0.1284], ["C", 0.0, 0.8333, 0.1284], ["C", 0.0, 0.3333, 0.1284], ["Si", 0.1667, 0.6667, 0.1711], ["Si", 0.3333, 0.0, 0.1711], ["Si", 0.1667, 0.1667, 0.1711], ["Si", 0.3333, 0.5, 0.1711], ["Si", 0.5, 0.8333, 0.1711], ["Si", 0.5, 0.3333, 0.1711], ["Si", 0.6667, 0.6667, 0.1711], ["Si", 0.8333, 0.0, 0.1711], ["Si", 0.6667, 0.1667, 0.1711], ["Si", 0.8333, 0.5, 0.1711], ["Si", 0.0, 0.8333, 0.1711], ["Si", 0.0, 0.3333, 0.1711], ["C", 1.0, 0.5, 0.1853], ["C", 0.1667, 0.8333, 0.1853], ["C", 0.0, 0.0, 0.1853], ["C", 0.1667, 0.3333, 0.1853], ["C", 0.3333, 0.6667, 0.1853], ["C", 0.3333, 0.1667, 0.1853], ["C", 0.5, 0.5, 0.1853], ["C", 0.6667, 0.8333, 0.1853], ["C", 0.5, 1.0, 0.1853], ["C", 0.6667, 0.3333, 0.1853], ["C", 0.8333, 0.6667, 0.1853], ["C", 0.8333, 0.1667, 0.1853], ["Si", 1.0, 0.5, 0.2282], ["Si", 0.1667, 0.8333, 0.2282], ["Si", 0.0, 0.0, 0.2282], ["Si", 0.1667, 0.3333, 0.2282], ["Si", 0.3333, 0.6667, 0.2282], ["Si", 0.3333, 0.1667, 0.2282], ["Si", 0.5, 0.5, 0.2282], ["Si", 0.6667, 0.8333, 0.2282], ["Si", 0.5, 1.0, 0.2282], ["Si", 0.6667, 0.3333, 0.2282], ["Si", 0.8333, 0.6667, 0.2282], ["Si", 0.8333, 0.1667, 0.2282], ["C", 0.1667, 0.6667, 0.2425], ["C", 0.3333, 0.0, 0.2425], ["C", 0.1667, 0.1667, 0.2425], ["C", 0.3333, 0.5, 0.2425], ["C", 0.5, 0.8333, 0.2425], ["C", 0.5, 0.3333, 0.2425], ["C", 0.6667, 0.6667, 0.2425], ["C", 0.8333, 0.0, 0.2425], ["C", 0.6667, 0.1667, 0.2425], ["C", 0.8333, 0.5, 0.2425], ["C", 0.0, 0.8333, 0.2425], ["C", 0.0, 0.3333, 0.2425], ["H", 0.1667, 0.6667, 0.2667], ["H", 0.3333, 0.0, 0.2667], ["H", 0.1667, 0.1667, 0.2667], ["H", 0.3333, 0.5, 0.2667], ["H", 0.5, 0.8333, 0.2667], ["H", 0.5, 0.3333, 0.2667], ["H", 0.6667, 0.6667, 0.2667], ["H", 0.8333, 0.0, 0.2667], ["H", 0.6667, 0.1667, 0.2667], ["H", 0.8333, 0.5, 0.2667], ["H", 0.0, 0.8333, 0.2667], ["H", 0.0, 0.3333, 0.2667], ["O", 0.0399, 0.0945, 0.7879], ["Zr", 0.925, 0.8955, 0.8687], ["Be", 0.3531, 0.7033, 0.7977], ["Zr", 0.372, 0.5432, 0.9315], ["Zr", 0.472, 0.6482, 0.6848], ["O", 0.5837, 0.5954, 0.8557], ["O", 0.3305, 0.1629, 0.9611], ["O", 0.4153, 0.4968, 0.7257], ["O", 0.7746, 0.9017, 0.8348], ["O", 0.3222, 0.6749, 0.7171], ["O", 0.7467, 0.8928, 0.8928], ["O", 0.5581, 0.3413, 0.7585], ["O", 0.26, 0.863, 0.7203], ["O", 0.6771, 0.2241, 0.8356], ["O", 0.1446, 0.8243, 0.9618], ["Zr", 0.8325, 0.037, 0.7974], ["O", 0.8356, 0.6695, 0.6586], ["O", 0.035, 0.5591, 0.7082], ["Zr", 0.9891, 0.3815, 0.9312], ["O", 0.3122, 0.3408, 0.9106], ["O", 0.9731, 0.7894, 0.7732], ["O", 0.6374, 0.1012, 0.9094], ["O", 0.2928, 0.3634, 0.8004], ["Zr", 0.1427, 0.1518, 0.93], ["Be", 0.3962, 0.8445, 0.7233], ["O", 0.3635, 0.1874, 0.6591], ["O", 0.5977, 0.4098, 0.7038], ["O", 0.2945, 0.8114, 0.8041], ["O", 0.9679, 0.1746, 0.9153], ["Be", 0.5248, 0.2784, 0.6777], ["Be", 0.4796, 0.2599, 0.7275], ["O", 0.2852, 0.5779, 0.7735], ["O", 0.1936, 0.616, 0.8534], ["Be", 0.2881, 0.5401, 0.7391], ["O", 0.657, 0.3338, 0.9629], ["O", 0.8087, 0.0123, 0.7069], ["Zr", 0.6693, 0.0985, 0.6913], ["O", 0.0046, 0.0252, 0.9631], ["Be", 0.8556, 0.5381, 0.8815], ["O", 0.8095, 0.3055, 0.7062], ["Zr", 0.5304, 0.1119, 0.8672], ["O", 0.1747, 0.5026, 0.9113], ["Be", 0.2081, 0.4443, 0.7947], ["O", 0.4945, 0.9986, 0.9641], ["O", 0.8128, 0.6604, 0.9604], ["Zr", 0.8687, 0.6331, 0.8042], ["Zr", 0.5655, 0.7813, 0.8605], ["O", 0.5246, 0.0085, 0.6574], ["Zr", 0.6327, 0.5592, 0.7384], ["O", 0.9736, 0.4846, 0.6564], ["Zr", 0.0329, 0.7408, 0.9228], ["O", 0.6604, 0.8149, 0.6592], ["O", 0.5156, 0.0665, 0.784], ["Zr", 0.5054, 0.5106, 0.8144], ["O", 0.4897, 0.51, 0.6576], ["O", 0.6746, 0.6229, 0.783], ["O", 0.0191, 0.8045, 0.8357], ["O", 0.4718, 0.9085, 0.8581], ["Be", 0.1802, 0.6917, 0.7126], ["O", 0.826, 0.2197, 0.7838], ["O", 0.8323, 0.1868, 0.9626], ["O", 0.4439, 0.1889, 0.8999], ["Zr", 0.2157, 0.8197, 0.8473], ["Be", 0.9427, 0.3797, 0.789], ["O", 0.7411, 0.918, 0.7648], ["Be", 0.3593, 0.9703, 0.7916], ["O", 0.6686, 0.4417, 0.8177], ["O", 0.8433, 0.1822, 0.6585], ["O", 0.1531, 0.35, 0.6588], ["O", 0.4098, 0.3236, 0.8444], ["Zr", 0.2566, 0.0186, 0.6921], ["O", 0.689, 0.4014, 0.878], ["Zr", 0.7578, 0.0162, 0.9292], ["O", 0.1815, 0.8692, 0.6588], ["Be", 0.0536, 0.5031, 0.8381], ["O", 0.4893, 0.1469, 0.7038], ["O", 0.1681, 0.341, 0.9612], ["O", 0.342, 0.6596, 0.9635], ["O", 0.8281, 0.6589, 0.7169], ["Zr", 0.6563, 0.2668, 0.788], ["Be", 0.6549, 0.5887, 0.9468], ["Zr", 0.8268, 0.5057, 0.689], ["O", 0.1547, 0.3746, 0.7244], ["O", 0.4161, 0.682, 0.8945], ["Be", 0.7378, 0.3911, 0.8445], ["O", 0.1973, 0.7738, 0.8953], ["Be", 0.6853, 0.9068, 0.7314], ["O", 0.8831, 0.7002, 0.8878], ["Zr", 0.0928, 0.9818, 0.759], ["O", 0.6772, 0.8622, 0.9618], ["O", 0.2594, 0.0409, 0.7874], ["Zr", 0.8529, 0.8569, 0.6902], ["Zr", 0.0186, 0.3638, 0.6897], ["O", 0.0671, 0.4173, 0.8109], ["O", 0.0744, 0.0917, 0.8519], ["O", 0.3292, 0.0438, 0.8457], ["Zr", 0.5051, 0.4106, 0.8853], ["O", 0.6439, 0.7433, 0.7162], ["O", 0.5833, 0.573, 0.9158], ["Zr", 0.5173, 0.1629, 0.9399], ["O", 0.3425, 0.6776, 0.6571], ["O", 0.2998, 0.2011, 0.7247], ["Be", 0.2431, 0.6402, 0.8887], ["O", 0.4654, 0.6871, 0.8184], ["O", 0.6657, 0.3362, 0.6569], ["Be", 0.2793, 0.3351, 0.7231], ["O", 0.9867, 0.9879, 0.6579], ["O", 0.9311, 0.5125, 0.9099], ["O", 0.5567, 0.9378, 0.7231], ["O", 0.0088, 0.5081, 0.9652], ["O", 0.8813, 0.48, 0.7814], ["O", 0.5076, 0.5143, 0.9657], ["Zr", 0.232, 0.1611, 0.823], ["O", 0.0666, 0.9573, 0.9073], ["O", 0.0543, 0.9504, 0.7133], ["O", 0.9104, 0.5117, 0.8448]]}, "structure_after_r2scan": {"lattice_angstrom": [[9.228, 5.328, 0.0], [-9.228, 5.328, 0.0], [0.0, 0.0, 44.141]], "sites_fractional": [["Si", 0.9966, 0.4968, 0.6199], ["Si", 0.1699, 0.8385, 0.6219], ["Si", 0.9983, 0.9979, 0.6212], ["Si", 0.1653, 0.3356, 0.6218], ["Si", 0.3334, 0.668, 0.6206], ["Si", 0.339, 0.1698, 0.6214], ["Si", 0.4982, 0.5013, 0.6209], ["Si", 0.6651, 0.8302, 0.6215], ["Si", 0.505, 0.0004, 0.6203], ["Si", 0.6674, 0.333, 0.6194], ["Si", 0.8343, 0.6665, 0.621], ["Si", 0.836, 0.1681, 0.6209], ["C", 0.1654, 0.6678, 0.608], ["C", 0.3371, 0.0023, 0.607], ["C", 0.1682, 0.1673, 0.6087], ["C", 0.3319, 0.5001, 0.6067], ["C", 0.5009, 0.8325, 0.6064], ["C", 0.501, 0.3357, 0.6067], ["C", 0.6674, 0.666, 0.6069], ["C", 0.832, 0.9989, 0.6073], ["C", 0.6695, 0.1678, 0.6061], ["C", 0.8328, 0.5006, 0.6062], ["C", 0.0012, 0.8333, 0.607], ["C", 0.0004, 0.3331, 0.606], ["Si", 0.1664, 0.667, 0.5643], ["Si", 0.3339, 0.0004, 0.5641], ["Si", 0.167, 0.1668, 0.5646], ["Si", 0.3328, 0.4998, 0.564], ["Si", 0.5004, 0.8331, 0.5638], ["Si", 0.4998, 0.3338, 0.5638], ["Si", 0.6667, 0.6666, 0.564], ["Si", 0.8326, 0.9995, 0.5642], ["Si", 0.6674, 0.1668, 0.5636], ["Si", 0.8331, 0.5002, 0.5636], ["Si", 0.0002, 0.8331, 0.5641], ["Si", 0.0, 0.3331, 0.5637], ["C", 0.1667, 0.5, 0.5497], ["C", 0.3333, 0.8333, 0.5497], ["C", 0.1667, 1.0, 0.5497], ["C", 0.3333, 0.3333, 0.5497], ["C", 0.5, 0.6667, 0.5497], ["C", 0.5, 0.1667, 0.5497], ["C", 0.6667, 0.5, 0.5497], ["C", 0.8333, 0.8333, 0.5497], ["C", 0.6667, 1.0, 0.5497], ["C", 0.8333, 0.3333, 0.5497], ["C", 0.0, 0.6667, 0.5497], ["C", 0.0, 0.1667, 0.5497], ["Si", 0.1667, 0.5, 0.5068], ["Si", 0.3333, 0.8333, 0.5068], ["Si", 0.1667, 1.0, 0.5068], ["Si", 0.3333, 0.3333, 0.5068], ["Si", 0.5, 0.6667, 0.5068], ["Si", 0.5, 0.1667, 0.5068], ["Si", 0.6667, 0.5, 0.5068], ["Si", 0.8333, 0.8333, 0.5068], ["Si", 0.6667, 1.0, 0.5068], ["Si", 0.8333, 0.3333, 0.5068], ["Si", 0.0, 0.6667, 0.5068], ["Si", 0.0, 0.1667, 0.5068], ["C", 0.1667, 0.6667, 0.4925], ["C", 0.3333, 0.0, 0.4925], ["C", 0.1667, 0.1667, 0.4925], ["C", 0.3333, 0.5, 0.4925], ["C", 0.5, 0.8333, 0.4925], ["C", 0.5, 0.3333, 0.4925], ["C", 0.6667, 0.6667, 0.4925], ["C", 0.8333, 0.0, 0.4925], ["C", 0.6667, 0.1667, 0.4925], ["C", 0.8333, 0.5, 0.4925], ["C", 0.0, 0.8333, 0.4925], ["C", 0.0, 0.3333, 0.4925], ["Si", 0.1667, 0.6667, 0.4497], ["Si", 0.3333, 0.0, 0.4497], ["Si", 0.1667, 0.1667, 0.4497], ["Si", 0.3333, 0.5, 0.4497], ["Si", 0.5, 0.8333, 0.4497], ["Si", 0.5, 0.3333, 0.4497], ["Si", 0.6667, 0.6667, 0.4497], ["Si", 0.8333, 0.0, 0.4497], ["Si", 0.6667, 0.1667, 0.4497], ["Si", 0.8333, 0.5, 0.4497], ["Si", 0.0, 0.8333, 0.4497], ["Si", 0.0, 0.3333, 0.4497], ["C", 1.0, 0.5, 0.4356], ["C", 0.1667, 0.8333, 0.4356], ["C", 0.0, 0.0, 0.4356], ["C", 0.1667, 0.3333, 0.4356], ["C", 0.3333, 0.6667, 0.4356], ["C", 0.3333, 0.1667, 0.4356], ["C", 0.5, 0.5, 0.4356], ["C", 0.6667, 0.8333, 0.4356], ["C", 0.5, 1.0, 0.4356], ["C", 0.6667, 0.3333, 0.4356], ["C", 0.8333, 0.6667, 0.4356], ["C", 0.8333, 0.1667, 0.4356], ["Si", 1.0, 0.5, 0.3927], ["Si", 0.1667, 0.8333, 0.3927], ["Si", 0.0, 0.0, 0.3927], ["Si", 0.1667, 0.3333, 0.3927], ["Si", 0.3333, 0.6667, 0.3927], ["Si", 0.3333, 0.1667, 0.3927], ["Si", 0.5, 0.5, 0.3927], ["Si", 0.6667, 0.8333, 0.3927], ["Si", 0.5, 1.0, 0.3927], ["Si", 0.6667, 0.3333, 0.3927], ["Si", 0.8333, 0.6667, 0.3927], ["Si", 0.8333, 0.1667, 0.3927], ["C", 0.1667, 0.6667, 0.3784], ["C", 0.3333, 0.0, 0.3784], ["C", 0.1667, 0.1667, 0.3784], ["C", 0.3333, 0.5, 0.3784], ["C", 0.5, 0.8333, 0.3784], ["C", 0.5, 0.3333, 0.3784], ["C", 0.6667, 0.6667, 0.3784], ["C", 0.8333, 0.0, 0.3784], ["C", 0.6667, 0.1667, 0.3784], ["C", 0.8333, 0.5, 0.3784], ["C", 0.0, 0.8333, 0.3784], ["C", 0.0, 0.3333, 0.3784], ["H", 0.1667, 0.6667, 0.3541], ["H", 0.3333, 0.0, 0.3541], ["H", 0.1667, 0.1667, 0.3541], ["H", 0.3333, 0.5, 0.3541], ["H", 0.5, 0.8333, 0.3541], ["H", 0.5, 0.3333, 0.3541], ["H", 0.6667, 0.6667, 0.3541], ["H", 0.8333, 0.0, 0.3541], ["H", 0.6667, 0.1667, 0.3541], ["H", 0.8333, 0.5, 0.3541], ["H", 0.0, 0.8333, 0.3541], ["H", 0.0, 0.3333, 0.3541], ["Si", 0.0026, 0.5046, 0.0003], ["Si", 0.1625, 0.8308, 0.9983], ["Si", 0.9984, 0.0013, 0.9997], ["Si", 0.167, 0.3336, 0.9994], ["Si", 0.3346, 0.6645, 0.9994], ["Si", 0.3313, 0.1639, 0.9994], ["Si", 0.4997, 0.5006, 0.0027], ["Si", 0.6675, 0.8362, 0.9993], ["Si", 0.496, 0.9943, 0.0016], ["Si", 0.6655, 0.3329, 0.0005], ["Si", 0.83, 0.6649, 0.9984], ["Si", 0.8317, 0.1679, 0.0001], ["C", 0.1689, 0.6687, 0.0138], ["C", 0.3297, 0.9974, 0.0138], ["C", 0.1669, 0.167, 0.0136], ["C", 0.3314, 0.4979, 0.0148], ["C", 0.4999, 0.8309, 0.0144], ["C", 0.4982, 0.3312, 0.0144], ["C", 0.6679, 0.6693, 0.0142], ["C", 0.833, 0.002, 0.014], ["C", 0.6645, 0.1654, 0.0143], ["C", 0.833, 0.5004, 0.0136], ["C", 0.9967, 0.8322, 0.0129], ["C", 0.0001, 0.3347, 0.0135], ["Si", 0.1675, 0.6675, 0.0566], ["Si", 0.3319, 0.9991, 0.0568], ["Si", 0.167, 0.1669, 0.0567], ["Si", 0.3324, 0.4993, 0.0572], ["Si", 0.4999, 0.8324, 0.057], ["Si", 0.4992, 0.3322, 0.0571], ["Si", 0.6677, 0.668, 0.0569], ["Si", 0.8331, 0.0002, 0.0568], ["Si", 0.6664, 0.1665, 0.0571], ["Si", 0.8332, 0.5003, 0.0567], ["Si", 0.999, 0.8327, 0.0563], ["Si", 0.0002, 0.3336, 0.0567], ["C", 0.1667, 0.5, 0.0712], ["C", 0.3333, 0.8333, 0.0712], ["C", 0.1667, 1.0, 0.0712], ["C", 0.3333, 0.3333, 0.0712], ["C", 0.5, 0.6667, 0.0712], ["C", 0.5, 0.1667, 0.0712], ["C", 0.6667, 0.5, 0.0712], ["C", 0.8333, 0.8333, 0.0712], ["C", 0.6667, 1.0, 0.0712], ["C", 0.8333, 0.3333, 0.0712], ["C", 0.0, 0.6667, 0.0712], ["C", 0.0, 0.1667, 0.0712], ["Si", 0.1667, 0.5, 0.1141], ["Si", 0.3333, 0.8333, 0.1141], ["Si", 0.1667, 1.0, 0.1141], ["Si", 0.3333, 0.3333, 0.1141], ["Si", 0.5, 0.6667, 0.1141], ["Si", 0.5, 0.1667, 0.1141], ["Si", 0.6667, 0.5, 0.1141], ["Si", 0.8333, 0.8333, 0.1141], ["Si", 0.6667, 1.0, 0.1141], ["Si", 0.8333, 0.3333, 0.1141], ["Si", 0.0, 0.6667, 0.1141], ["Si", 0.0, 0.1667, 0.1141], ["C", 0.1667, 0.6667, 0.1284], ["C", 0.3333, 0.0, 0.1284], ["C", 0.1667, 0.1667, 0.1284], ["C", 0.3333, 0.5, 0.1284], ["C", 0.5, 0.8333, 0.1284], ["C", 0.5, 0.3333, 0.1284], ["C", 0.6667, 0.6667, 0.1284], ["C", 0.8333, 0.0, 0.1284], ["C", 0.6667, 0.1667, 0.1284], ["C", 0.8333, 0.5, 0.1284], ["C", 0.0, 0.8333, 0.1284], ["C", 0.0, 0.3333, 0.1284], ["Si", 0.1667, 0.6667, 0.1711], ["Si", 0.3333, 0.0, 0.1711], ["Si", 0.1667, 0.1667, 0.1711], ["Si", 0.3333, 0.5, 0.1711], ["Si", 0.5, 0.8333, 0.1711], ["Si", 0.5, 0.3333, 0.1711], ["Si", 0.6667, 0.6667, 0.1711], ["Si", 0.8333, 0.0, 0.1711], ["Si", 0.6667, 0.1667, 0.1711], ["Si", 0.8333, 0.5, 0.1711], ["Si", 0.0, 0.8333, 0.1711], ["Si", 0.0, 0.3333, 0.1711], ["C", 1.0, 0.5, 0.1853], ["C", 0.1667, 0.8333, 0.1853], ["C", 0.0, 0.0, 0.1853], ["C", 0.1667, 0.3333, 0.1853], ["C", 0.3333, 0.6667, 0.1853], ["C", 0.3333, 0.1667, 0.1853], ["C", 0.5, 0.5, 0.1853], ["C", 0.6667, 0.8333, 0.1853], ["C", 0.5, 1.0, 0.1853], ["C", 0.6667, 0.3333, 0.1853], ["C", 0.8333, 0.6667, 0.1853], ["C", 0.8333, 0.1667, 0.1853], ["Si", 1.0, 0.5, 0.2282], ["Si", 0.1667, 0.8333, 0.2282], ["Si", 0.0, 0.0, 0.2282], ["Si", 0.1667, 0.3333, 0.2282], ["Si", 0.3333, 0.6667, 0.2282], ["Si", 0.3333, 0.1667, 0.2282], ["Si", 0.5, 0.5, 0.2282], ["Si", 0.6667, 0.8333, 0.2282], ["Si", 0.5, 1.0, 0.2282], ["Si", 0.6667, 0.3333, 0.2282], ["Si", 0.8333, 0.6667, 0.2282], ["Si", 0.8333, 0.1667, 0.2282], ["C", 0.1667, 0.6667, 0.2425], ["C", 0.3333, 0.0, 0.2425], ["C", 0.1667, 0.1667, 0.2425], ["C", 0.3333, 0.5, 0.2425], ["C", 0.5, 0.8333, 0.2425], ["C", 0.5, 0.3333, 0.2425], ["C", 0.6667, 0.6667, 0.2425], ["C", 0.8333, 0.0, 0.2425], ["C", 0.6667, 0.1667, 0.2425], ["C", 0.8333, 0.5, 0.2425], ["C", 0.0, 0.8333, 0.2425], ["C", 0.0, 0.3333, 0.2425], ["H", 0.1667, 0.6667, 0.2667], ["H", 0.3333, 0.0, 0.2667], ["H", 0.1667, 0.1667, 0.2667], ["H", 0.3333, 0.5, 0.2667], ["H", 0.5, 0.8333, 0.2667], ["H", 0.5, 0.3333, 0.2667], ["H", 0.6667, 0.6667, 0.2667], ["H", 0.8333, 0.0, 0.2667], ["H", 0.6667, 0.1667, 0.2667], ["H", 0.8333, 0.5, 0.2667], ["H", 0.0, 0.8333, 0.2667], ["H", 0.0, 0.3333, 0.2667], ["O", 0.0386, 0.0477, 0.7851], ["Zr", 0.9257, 0.8661, 0.8702], ["Be", 0.3465, 0.6722, 0.7991], ["Zr", 0.3732, 0.5281, 0.932], ["Zr", 0.4714, 0.6449, 0.6853], ["O", 0.5844, 0.5682, 0.8554], ["O", 0.3312, 0.1553, 0.9612], ["O", 0.4155, 0.487, 0.7267], ["O", 0.77, 0.8699, 0.8348], ["O", 0.314, 0.6618, 0.7194], ["O", 0.7492, 0.8705, 0.8932], ["O", 0.5625, 0.3191, 0.7586], ["O", 0.2535, 0.8527, 0.7239], ["O", 0.6699, 0.1922, 0.8355], ["O", 0.1442, 0.8196, 0.9614], ["Zr", 0.8361, 0.0018, 0.7969], ["O", 0.8352, 0.6633, 0.6588], ["O", 0.0309, 0.5468, 0.7091], ["Zr", 0.9948, 0.3571, 0.933], ["O", 0.3111, 0.3228, 0.9108], ["O", 0.9775, 0.7427, 0.7729], ["O", 0.6367, 0.08, 0.9099], ["O", 0.2909, 0.3326, 0.7994], ["Zr", 0.1463, 0.1307, 0.9297], ["Be", 0.3906, 0.831, 0.7255], ["O", 0.3645, 0.1809, 0.6591], ["O", 0.596, 0.3966, 0.7044], ["O", 0.2945, 0.784, 0.8056], ["O", 0.9716, 0.1604, 0.9152], ["Be", 0.5252, 0.2686, 0.6778], ["Be", 0.4826, 0.2467, 0.7275], ["O", 0.2752, 0.5488, 0.7747], ["O", 0.1911, 0.5877, 0.854], ["Be", 0.2833, 0.5226, 0.7398], ["O", 0.6538, 0.3245, 0.9629], ["O", 0.8081, 0.0006, 0.7074], ["Zr", 0.6692, 0.0847, 0.6906], ["O", 0.0018, 0.0162, 0.9628], ["Be", 0.8517, 0.5046, 0.8819], ["O", 0.8069, 0.2922, 0.7058], ["Zr", 0.528, 0.0858, 0.8681], ["O", 0.1763, 0.4847, 0.9121], ["Be", 0.2052, 0.4129, 0.7954], ["O", 0.4903, 0.9876, 0.9645], ["O", 0.8136, 0.6486, 0.9605], ["Zr", 0.8667, 0.5973, 0.805], ["Zr", 0.5663, 0.7555, 0.86], ["O", 0.5249, 0.0037, 0.6568], ["Zr", 0.6327, 0.5454, 0.7385], ["O", 0.9732, 0.4776, 0.6568], ["Zr", 0.0265, 0.6879, 0.9266], ["O", 0.6587, 0.8128, 0.6593], ["O", 0.5181, 0.0347, 0.7827], ["Zr", 0.5036, 0.4804, 0.8143], ["O", 0.4893, 0.508, 0.6582], ["O", 0.6762, 0.5971, 0.7837], ["O", 0.0144, 0.7678, 0.8364], ["O", 0.473, 0.8833, 0.8589], ["Be", 0.1735, 0.6784, 0.7158], ["O", 0.8265, 0.1838, 0.7852], ["O", 0.8319, 0.1754, 0.9624], ["O", 0.4375, 0.1634, 0.9001], ["Zr", 0.2128, 0.7919, 0.8488], ["Be", 0.9413, 0.3425, 0.791], ["O", 0.7278, 0.8884, 0.7647], ["Be", 0.3641, 0.9418, 0.7929], ["O", 0.6654, 0.4096, 0.8177], ["O", 0.8431, 0.1742, 0.6583], ["O", 0.1528, 0.3448, 0.6588], ["O", 0.4056, 0.2961, 0.8444], ["Zr", 0.2603, 0.0122, 0.692], ["O", 0.6827, 0.371, 0.8779], ["Zr", 0.7619, 0.9988, 0.9288], ["O", 0.1836, 0.8641, 0.6589], ["Be", 0.0506, 0.4697, 0.8397], ["O", 0.4911, 0.1339, 0.7034], ["O", 0.1682, 0.3357, 0.9614], ["O", 0.3437, 0.6511, 0.963], ["O", 0.8277, 0.645, 0.7175], ["Zr", 0.6562, 0.2359, 0.7876], ["Be", 0.656, 0.574, 0.9468], ["Zr", 0.8266, 0.4955, 0.6889], ["O", 0.1551, 0.3611, 0.724], ["O", 0.4164, 0.6574, 0.8941], ["Be", 0.7319, 0.3578, 0.8447], ["O", 0.1924, 0.7432, 0.8964], ["Be", 0.6821, 0.889, 0.7309], ["O", 0.89, 0.6707, 0.8905], ["Zr", 0.0986, 0.9335, 0.7584], ["O", 0.6771, 0.8516, 0.962], ["O", 0.2655, 0.0119, 0.7877], ["Zr", 0.8552, 0.8485, 0.6901], ["Zr", 0.018, 0.3531, 0.6899], ["O", 0.0659, 0.3819, 0.8129], ["O", 0.0655, 0.0558, 0.8485], ["O", 0.3263, 0.0145, 0.846], ["Zr", 0.5011, 0.3865, 0.8853], ["O", 0.6472, 0.7296, 0.7156], ["O", 0.5849, 0.5494, 0.9155], ["Zr", 0.5187, 0.1504, 0.94], ["O", 0.3426, 0.6735, 0.6576], ["O", 0.3069, 0.1933, 0.7235], ["Be", 0.2432, 0.6156, 0.8889], ["O", 0.4593, 0.6539, 0.819], ["O", 0.665, 0.3314, 0.6568], ["Be", 0.2813, 0.3236, 0.7233], ["O", 0.9859, 0.982, 0.658], ["O", 0.9219, 0.4679, 0.9094], ["O", 0.5507, 0.9142, 0.7207], ["O", 0.0093, 0.5146, 0.963], ["O", 0.8794, 0.4414, 0.7829], ["O", 0.5101, 0.5085, 0.9659], ["Zr", 0.2303, 0.1304, 0.8218], ["O", 0.0682, 0.9485, 0.9056], ["O", 0.0557, 0.9366, 0.7132], ["O", 0.9053, 0.4759, 0.8457]]}, "definitions": "The barrier for holes is the channel's valence edge less the insulator's, and that for electrons is the insulator's conduction edge less the channel's. By our own rule, the glass's valence edge passes over one filled level for every 20 anions, which in oxides usually puts it 0.2 to 0.7 eV under the highest, and with nitrogen can put it further. Its conduction edge passes over up to as many empty levels that are spread over fewer than ten atoms.", "run_times": ["r²SCAN and HSE06 on the channel's crystal (8 atoms): 8 s on 16 vCPUs (Intel Xeon).", "melt, quench and vibrations of the glass with PET-MAD, 6 runs (112 atoms): 928 to 2,908 s each on 4 vCPUs (AMD EPYC, Intel Xeon).", "r²SCAN relaxation of the glass in the DFT code, 6 runs (112 atoms): 123 to 518 s each on 16 vCPUs (AMD EPYC, Intel Xeon).", "levels of the glass in the DFT code, once with HSE06 and twice with dielectric-dependent PBE0, 6 runs (112 atoms): 286 to 449 s each on 16 vCPUs (AMD EPYC, Intel Xeon).", "melt and quench of the insulator on the channel with PET-MAD, 10 runs (284 atoms): 678 to 1,928 s each on 16 vCPUs (Intel Xeon).", "r²SCAN relaxation of the stack in the DFT code, 10 runs (380 atoms): 166 to 550 s each on 16 vCPUs (AMD EPYC, Intel Xeon)."]}